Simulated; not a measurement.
{"formula": "CuTaS2", "space_group": "P6_3/mmc", "property": "optical response and colour of a metal", "method": {"name": "r²SCAN", "program": "dft", "known_error": "In our tests on 21 metals, its reflectance near 633 nm missed the measured one by 4 percentage points in the median, but by 19 to 28 in copper, TiN and AuAl₂, and in an earlier test by 38 in VN."}, "notes": ["The spectrum is that of independent particles, without local fields or spin–orbit coupling. The free electrons' damping isn't calculated, but taken as 0.1 eV. The transitions between bands are smeared by 0.1 eV, and their lifetimes, which would smooth peaks and dips, are left out.", "A reflectance is a flat surface's at normal incidence, and the colour is that of its mirror reflection in daylight. They and ε are means over polarisations. The film is free-standing and has that mean ε, and the sunlight is AM1.5G. The sphere is far smaller than the wavelength, and a value for a range is a mean over photon energy. The dip is the lowest clear local minimum from 390 to 750 nm, and its place is only rough.", "r²SCAN puts the filled d bands of Cu too high, so any transitions from them begin too low, in a true metal by some tenths of an eV.", "The remaining notes are on the crystal's structure and ground state.", "r²SCAN puts Cu's and Ag's filled d levels too high, so such a compound's gap is typically 0.6 to 1.1 eV too narrow, and can close."], "caution": "Some of these results are doubtful; see the notes after them.", "structure": {"cell": {"a": 3.328, "c": 14.78}, "sites": [["Cu", "2a", 0, 0, 0], ["Ta", "2c", "1/3", "2/3", 0.25], ["S", "4e", 0, 0, 0.1452]], "relaxed_in": "r²SCAN", "starting_structure": "a guess, made by putting other elements into a known structure and scaling its cell"}, "values": {"unscreened_plasma_energy_of_free_electrons_eV": null, "polarisation_of_plasmon_and_onset": "none, as they are those of the mean ε", "lowest_plasmon_eV": null, "interband_onset_eV": 0.83, "reflectance_percent": {"450 nm": 26, "550 nm": 43, "633 nm": 43, "650 nm": 42}, "permittivity_at_633_nm": {"ε1": 13, "ε2": 13}, "dip_in_reflectance": {"wavelength_nm": 460, "reflectance_percent": 26}, "interband_ε2": {"0.5 eV": 0.0, "0.75 eV": 0.16, "1 eV": 5.4, "1.25 eV": 9.5, "1.5 eV": 9.7, "2 eV": 13, "3 eV": 6.5, "5 eV": 8.9}, "colour_CIELAB": {"L*": 70, "a*": -4, "b*": 17, "C*": 17}, "sunlight_absorbed_by_an_opaque_piece_percent": 61, "daylight_through_a_10_nm_film_percent": 33, "width_of_hyperbolic_range_eV": 0.0, "absorption_of_a_small_sphere_in_water_um2_per_um3": {"400 to 700 nm": 11, "700 to 1350 nm": 2.5}, "mean_interband_ε2_from_800_to_2500_nm": 5.1}, "ground_state": {"method": "r²SCAN", "program": "dft", "energy_above_hull_meV_per_atom": 95, "magnetic_order": "none"}, "notes_on_the_results": {"notes": ["In this method it is a semimetal, whose few free carriers depend on how the Fermi level is smeared. Their plasma energy comes out about 0.3 eV, which is too rough to count as a value, and the plasmon gets none either.", "Up to 8 eV, the mean ε₂ of the transitions between bands has local peaks of 14 at 2.2 eV, 14 at 3.5 eV and 9.6 at 5.6 eV. It first reaches 1 at 0.83 eV.", "At 633 nm, depending on the polarisation, it reflects 43% across c and 41% along c, a contrast of 3 points by the unrounded values.", "Between 0.5 and 5 eV, a small sphere of it in water absorbs with its most prominent peak at 4.09 eV, where its cross-section for each volume is 39 μm² per μm³ and ε is 0.09 + 6.6i for the polarisation that absorbs most. The sphere's plasmon needs ε₁ near −3.5 and a small ε₂.", "From 3.59 eV to 4.07 eV, ε₁ is negative for one polarisation and positive for another, and that is the widest of several such stretches. But to count as hyperbolic it has to be larger in size than ε₂ in both, and no such range is 0.05 eV wide. Within that stretch it comes nearest at 3.80 eV, where ε is −1.2 + 10i across c and 11 + 8.3i along c.", "The remaining notes are on the crystal's structure and ground state.", "Another structure of this formula, one from the Materials Project in space group P6_3mc, lies 43 meV per atom below the crystal."]}, "run_times": {"this_property": ["r²SCAN single point with independent-particle optics (8 atoms, 507 k-points, 97 bands, k·p interpolation between the k-points): 25 s on 4 vCPUs (AMD EPYC)."]}}